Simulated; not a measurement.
{"formula": "La6CuIn2", "space_group": "P-62m", "property": "orbital make-up of the electronic states", "method": {"name": "r²SCAN, with Löwdin's projections of the states", "program": "our DFT code", "known_error": "In our tests on 61 crystals, our DFT code and VASP agreed within 0.05 eV on a centre and 1 point on a share nine times in ten, but another choice of orbitals often changes a share by 10 to 60% of itself, and typically moves a centre by 0.1 eV, or by 0.3 for an early metal's d and 0.7 for a metal's p."}, "notes": ["Our DFT code projects the states on free atoms' orbitals, made orthogonal by Löwdin's method, and our own script averages over energy, so counts and shares are approximate.", "A shell's centre is the mean energy of the middle 80% of its filled states, over all its element's atoms, and its marks are the means around their 10% and 90% points. Its count includes its share of the bonds, so a formally empty shell has one too.", "Energies are from the Fermi level, and states are counted down to −12 eV, or −17 for La 5d, In 5s and In 5p. A shell may have gaps between its marks, so its centre is a mean and needn't be a level. Weight in a distant band can pull a mark far out, and the centre too.", "Densities of states are of both spins, and are converged to about 5%, except beside narrow peaks and in dips. Those at the Fermi level are averaged over about 0.1 eV, so beside a steep edge they take in its tail.", "The rest of the states lies in shells that aren't named, such as most elements' outer s, or in no orbital, as between the atoms. Most metals' empty p shells aren't projected on, so their neighbours' counts and shares take in part of that weight.", "The d shell of La is wide enough to take in part of the neighbours' states, so its weight in the filled states and at the Fermi level can be too high.", "The f shell of La is empty in the free atom, so its count is mixed in from other states, and its weight in the filled states and at the Fermi level depends much on the projection.", "These states are calculated without spin–orbit coupling, which would split In 5p.", "The remaining notes are on the crystal's structure and ground state.", "r²SCAN can give a metal moments that are too large, or that the real one lacks, and can choose the wrong order."], "caution": "The crystal's structure or ground state is in some doubt; see the notes after the results.", "values": {"filled_shells": {"La 5d": {"electrons_per_atom": 2.2, "centre_eV": -1.16, "lower_mark_eV": -3.7, "upper_mark_eV": -0.2}, "La 4f": {"electrons_per_atom": 0.1, "centre_eV": -0.8, "lower_mark_eV": -3.0, "upper_mark_eV": -0.1}, "Cu 3d": {"electrons_per_atom": 9.6, "centre_eV": -3.36, "lower_mark_eV": -3.5, "upper_mark_eV": -3.3}, "In 5s": {"electrons_per_atom": 1.2, "centre_eV": -5.21, "lower_mark_eV": -5.8, "upper_mark_eV": -3.7}, "In 5p": {"electrons_per_atom": 2.1, "centre_eV": -1.24, "lower_mark_eV": -2.3, "upper_mark_eV": -0.3}}, "states_at_the_fermi_level_per_eV_per_atom": 0.91, "mean_states_per_eV_per_atom_in_ranges_from_the_fermi_level": {"−1.5 to 0 eV": 1.03, "−0.3 to 0 eV": 1.04, "0 to 0.3 eV": 1.04, "0 to 1.5 eV": 1.34}, "shares_at_the_fermi_level_percent": {"La 5d": 66, "In 5p": 14, "La 4f": 8, "In 5s": 1, "Cu 3d": 1, "the rest": 10}, "states_at_the_fermi_level_per_eV_per_atom_of_its_element": {"La 5d": 0.89, "La 4f": 0.11, "Cu 3d": 0.07, "In 5s": 0.044, "In 5p": 0.59}}, "structure": {"cell": {"a": 9.199, "c": 3.935}, "sites": [["La", "3f", 0.4041, 0, 0], ["La", "3g", 0.7549, 0, 0.5], ["Cu", "1a", 0, 0, 0], ["In", "2d", "1/3", "2/3", 0.5]], "relaxed_in": "r²SCAN", "starting_structure": "a calculated one from the Alexandria database"}, "ground_state": {"method": "r²SCAN", "program": "our DFT code", "energy_above_hull_meV_per_atom": 38, "magnetic_order": "antiferromagnetic", "kind_of_order_is_decided_in_this_method": false}, "notes_on_the_results": {"notes": ["Within 1.5 eV of the Fermi level the density of states, per eV and atom and averaged over about 0.1 eV, is highest (2.01) at +1.45 eV. Within 1.5 eV of the Fermi level it is lowest (0.67) at −1.10 eV.", "The remaining notes are on the crystal's structure and ground state.", "The magnetic order is undecided, since the lowest states are too close to rank with confidence.", "In its magnetic order, a distortion shifts atoms by up to 0.04 Å, which is averaged out in the structure that is given."]}, "run_times": {"this_property": ["Our DFT code, r²SCAN single point with density of states, 2 runs (18 atoms, 108 k-points, 595-point k-mesh for the density of states, spin-polarised): 6.9 to 8.4 min each on 16 vCPUs (AMD EPYC)."]}}